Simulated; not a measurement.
{"formula": "BaAg6Te4", "space_group": "Cm", "property": "Bader charges", "method": {"name": "r²SCAN+rVV10, with Bader's analysis of the density", "program": "our DFT code", "known_error": "In our tests on over 100 crystals, our DFT code's and VASP's mean charges of an element differed by 0.01 e in the median, and by about 0.3 e at most, in perchlorates, where our DFT code's match a calculation with all the electrons."}, "notes": ["Sites are numbered by element in the order of the structure's list, and are given only where an element's atoms differ by 0.05 e or more.", "A Bader charge is not an oxidation state: in a salt it's usually smaller, and in an alloy it also counts how the atoms share the space.", "Our own script averages the atoms' charges, and gives any maximum of the density on a bond between two like atoms of a non-metal or metalloid to those atoms.", "The values leave out spin–orbit coupling.", "The remaining notes are on the crystal's structure and ground state.", "r²SCAN+rVV10 puts Cu's and Ag's filled d levels too high, so such a compound's gap is typically 0.6 to 1.1 eV too narrow, and can close."], "values": {"mean_charges_e": {"Ag": 0.12, "Ba": 1.4, "Te": -0.53}, "charges_of_unlike_sites_e": {"Te1": -0.49, "Te2": -0.45, "Te3": -0.6}, "mean_basin_volumes_Å3": {"Ag": 21.7, "Ba": 28.2, "Te": 34.5}}, "structure": {"cell": {"a": 10.076, "b": 10.089, "c": 7.342, "beta": 127.37}, "sites": [["Ag", "2a", 0, 0, 0], ["Ag", "2a", 0.3083, 0, 0.6148], ["Ag", "4b", 0.0931, 0.25, 0.9002], ["Ag", "4b", 0.4282, 0.1433, 0.4034], ["Ba", "2a", 0.8618, 0, 0.3947], ["Te", "2a", 0.2475, 0, 0.9349], ["Te", "2a", 0.668, 0, 0.8151], ["Te", "4b", 0.1238, 0.2245, 0.317]], "relaxed_in": "r²SCAN+rVV10", "starting_structure": "a calculated one from the Alexandria database"}, "ground_state": {"method": "r²SCAN+rVV10", "program": "our DFT code", "energy_above_hull_meV_per_atom": 79, "magnetic_order": "none"}, "run_times": {"this_property": ["Our DFT code, r²SCAN+rVV10 single point with Bader charges (11 atoms, 120 k-points): 17 s on 16 vCPUs (AMD EPYC)."]}}